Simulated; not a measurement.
{"formula": "Ca3Rh4Ga4", "space_group": "I-43m", "property": "relaxed structure and formation energy", "method": {"name": "r²SCAN", "program": "dft", "known_error": "On alloys and other crystals with few anions or none in our tests, it missed measured formation enthalpies by 0.05 eV per atom and volumes by 1.5% on average. Its competing phases and elements may have used any of our builds. Put on one zero, their energies agreed within 0.13 meV per atom in nine of ten, but about one magnetic run in fifty ended in another state."}, "notes": ["A learned potential took the relaxation's first steps, and DFT finished it. No distortion of lower symmetry was looked for, except any that an order of spins or orbitals brings, so the crystal may be unstable against one.", "The hull is built from a list of measured and predicted phases of these elements, in the same method. Most of those were relaxed by a learned potential and then loosely by DFT, which in a few left the potential's cell as it was.", "In our tests the cohesive energies of 22 transition metals missed by 0.4 eV per atom on average, and a compound carries its elements' errors in proportion.", "The states at the Fermi level are averaged over about 0.1 eV.", "The formation energy is relative to fcc Ca, fcc Rh and α-Ga.", "Our list of phases has no other structure of this formula, so none was compared."], "structure": {"cell": {"a": 7.592}, "sites": [["Ca", "6b", 0, 0.5, 0.5], ["Rh", "8c", 0.131, 0.131, 0.131], ["Ga", "8c", 0.3116, 0.3116, 0.3116]], "relaxed_in": "r²SCAN", "before_relaxation": {"source": "a calculated one, made by putting other elements into a structure from the Materials Project or the Crystallography Open Database and relaxing it with the learned potential PET-OMat", "space_group": "I-43m", "cell": {"a": 7.656}, "sites": [["Ca", "6b", 0, 0.5, 0.5], ["Rh", "8c", 0.1304, 0.1304, 0.1304], ["Ga", "8c", 0.3102, 0.3102, 0.3102]]}}, "values": {"formation_energy_eV_per_atom": -0.739, "energy_above_hull_meV_per_atom": 31, "cohesive_energy_eV_per_atom": 4.32, "band_gap_eV": 0.0, "states_at_fermi_level_per_eV_per_atom": 0.3, "unenhanced_sommerfeld_coefficient_mJ_per_K2_per_mol_of_atoms": 0.71, "density_g_per_cm3": 6.15, "volume_Å3_per_atom": 19.89, "magnetic_order": "none", "dimensions_of_bonding": 3, "is_polar": false, "nearest_neighbours_Å": {"Rh–Ga": 2.37, "Ca–Ga": 3.11}, "neighbours": {"Ca": "8 Ga (4 at 3.11 and 4 at 3.64 Å), 4 Rh at 3.13 Å and 4 Ca at 3.80 Å", "Rh": "4 Ga (1 at 2.37 and 3 at 2.50 Å), 3 Rh at 2.81 Å and 3 Ca at 3.13 Å", "Ga": "4 Rh (1 at 2.37 and 3 at 2.50 Å) and 6 Ca (3 at 3.11 and 3 at 3.64 Å)"}, "lowest_mixture_of_other_formulas": [{"formula": "CaRhGa", "space_group": "P4/nmm", "share_of_atoms": 0.545, "formation_energy_eV_per_atom": -0.764, "structure_is_from": "Alexandria"}, {"formula": "CaRh2Ga2", "space_group": "I4/mmm", "share_of_atoms": 0.455, "formation_energy_eV_per_atom": -0.777, "structure_is_from": "OQMD"}], "energy_above_that_mixture_meV_per_atom": 31}, "notes_on_the_results": {"notes": ["No lower state came from starting with parallel spins."]}, "run_times": {"relaxation_and_ground_state": ["The learned potential PET-MAD, first guess at the structure, which DFT may not use (11 atoms): 13 s on 4 vCPUs (Intel Xeon).", "r²SCAN single point, 5 runs (11 atoms): from 8 s (6×6×6 k-mesh, light settings) to 17 s (6×6×6 k-mesh, spin-polarised, light settings) on 4 vCPUs (AMD EPYC), summing to 64 s.", "r²SCAN relaxation (11 atoms, 6×6×6 k-mesh, 5 steps): 20 s on 4 vCPUs (AMD EPYC).", "r²SCAN single point with band energies (11 atoms, 6×6×6 k-mesh, bands at 50 k-points): 19 s on 4 vCPUs (AMD EPYC).", "Together these used 7.7 vCPU-minutes."]}}